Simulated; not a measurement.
{"material": "amorphous SiO₂/largely crystalline HfO₂ with an oxide layer of 75% B and 25% Nb", "family": "dipole layers between amorphous silica and largely crystalline hafnia", "design": {"dopant": "Nb", "codopant": "B", "share": 75}, "added_cations_1e14_per_cm2": {"B": 5.44, "Nb": 1.81}, "method": "Learned potentials made this structure. NEP89 quenched the two films, and PET-MAD relaxed them, and then, with every mass set to 25 u, melted the middle of the stack at 5000 K, held it at 3200 K for 4.5 ps, cooled it to 1400 K in 9 ps and then to 100 K, and relaxed it. r²SCAN at 500 eV (PAW, Γ point, dipole correction) then relaxed it for up to 12 steps, towards 0.12 eV/Å. Atoms tagged 0 stayed where the potentials put them, and those tagged 2 moved as one body. The undoped stacks' and crystalline oxides' values were calculated beforehand in the DFT code, with the same PAW files. A threshold shift is the vacuum step of a blank, which is the same stack with a layer of HfO₂, less this stack's.", "check_against_measurements": "This method missed its check: for six elements, differences between mean shifts were 0.32 V off, where 0.25 was allowed and predicting no change gives 0.44. That supports a large change's direction, and not its size. The other quantities are unchecked. No measured shift was compared for B. No measured shift was compared for Nb.", "limits": "There is no silicon channel, gate metal or fixed charge, and the layer was put at the interface by hand. The potentials have no explicit long-range electrostatics. PET-MAD's energies favour large dipoles more than r²SCAN's do, so it probably exaggerates differences between layers. The slab's free faces can set its gap. The melt's height is fixed by an assumed volume for each oxide, which the added thickness mostly repeats.", "note": "This is one small glass. Its step scatters from glass to glass by 0.6 to 1.2 V, depending on the layer, so only the mean of many is a prediction. A state's shares are as the DFT code divides it among the atoms, and another division would give other shares.", "zero_of_the_shifts": "The blank only adds HfO₂ to HfO₂, which should shift nothing, yet its vacuum step lies 0.26 ± 0.05 V from that of the stack with no layer, for an unknown cause. So the zero of these shifts is unsure by about that much, and those from the blank were mostly more negative than the measured ones. This layer's mean shift is negative from the blank and positive from the stack with no layer, so the calculation doesn't show which way it moves a threshold.", "threshold_shift_of_all_cells_V": {"mean": -0.099, "standard_error": 0.079, "cells": 126, "mean_from_the_stack_with_no_layer": 0.168}, "r2SCAN": {"vacuum_step_hafnia_less_silica_eV": -0.861, "slab_gap_eV": 3.082, "highest_filled_state_shares": {"O": 0.93, "Si": 0.0, "Hf": 0.07, "B": 0.0, "Nb": 0.0}, "lowest_empty_state_shares": {"O": 0.32, "Si": 0.02, "Hf": 0.01, "B": 0.0, "Nb": 0.65}, "threshold_shift_V": -0.961, "largest_force_left_eV_per_angstrom": 0.538, "dopants": {"B": {"effective_coordination_number": 2.92, "oxygen_bond_angstrom": 1.37, "share_of_its_oxygens_on_Si": 0.33, "share_of_its_oxygens_on_Hf": 0.67}, "Nb": {"effective_coordination_number": 4.56, "oxygen_bond_angstrom": 1.917, "share_of_its_oxygens_on_Si": 0.44, "share_of_its_oxygens_on_Hf": 0.44}}, "Si_O_Si_bridges": 42, "oxygens_on_one_Si": 12, "O_O_bonds": 0}, "structure_from_the_learned_potentials": {"cell_angstrom": [10.5, 10.5, 29.0], "elements": "O O Si O O O O O O Si Si Si Si O O Si O Si O O O Si Si O O Si O O Si O O O O Si O Si Si O O Si O O O O O O O O Si O O O Si O O O O Si Si Si Si O Si Si O O O O O Si O O Hf O O Hf O Hf Hf O O O Hf Hf O O Hf O Hf O Hf O O O Hf O Hf O O O O O Hf O O O O O O O O O O O O O O O O Hf O O Hf Hf O O O Hf O O Hf Hf O O O Hf O O Hf Hf O Hf Hf Hf O O B O O B O O B O O Nb O O B O B O B O Nb O", "tags": "1100100101001000111011101110101010011110011010010110010101100001001110102121212121212111222222121111122122221112111121111112112222112222122121221111111111111111111111", "positions_angstrom": [[0.693, 5.802, 14.2], [4.319, 8.4, 9.979], [0.344, 5.976, 6.276], [9.718, 9.804, 5.465], [2.957, 2.887, 12.602], [4.152, 6.838, 7.963], [7.251, 0.693, 5.349], [9.376, 4.826, 11.267], [0.529, 8.757, 7.584], [6.657, 10.241, 11.439], [0.458, 9.596, 8.956], [3.5, 6.407, 6.536], [5.301, 5.388, 11.942], [6.832, 5.11, 6.826], [0.654, 3.058, 8.008], [5.507, 4.121, 6.695], [6.787, 10.315, 9.828], [9.109, 8.66, 11.181], [7.797, 5.487, 9.208], [6.113, 8.684, 7.969], [1.704, 2.426, 10.331], [5.226, 3.471, 9.782], [8.104, 5.733, 10.776], [4.323, 5.068, 6.08], [0.879, 0.117, 12.727], [1.952, 9.877, 11.702], [4.978, 4.403, 13.188], [5.189, 3.599, 8.203], [0.53, 2.106, 9.297], [5.562, 2.706, 5.823], [6.894, 5.427, 11.781], [8.28, 10.356, 7.553], [8.194, 6.766, 14.167], [6.818, 10.139, 8.236], [4.544, 0.043, 5.433], [3.004, 2.068, 11.199], [3.842, 3.459, 13.846], [5.524, 9.279, 12.052], [9.579, 9.237, 9.748], [5.759, 1.071, 5.986], [3.595, 9.379, 7.584], [4.645, 6.828, 12.175], [6.683, 3.031, 10.365], [9.48, 6.137, 7.206], [9.498, 10.09, 17.704], [8.721, 3.647, 7.557], [3.735, 7.748, 5.574], [1.508, 9.399, 10.198], [0.486, 8.895, 5.95], [9.706, 2.398, 10.194], [8.309, 7.311, 10.87], [1.92, 6.02, 6.754], [4.563, 8.34, 8.388], [6.171, 1.063, 15.7], [1.916, 9.595, 5.505], [4.238, 2.308, 10.227], [0.292, 7.362, 5.38], [4.321, 8.295, 11.598], [2.619, 0.047, 16.276], [8.717, 0.44, 6.081], [3.476, 9.358, 5.955], [0.119, 4.393, 5.798], [10.071, 3.192, 6.792], [9.472, 3.225, 11.586], [9.642, 1.796, 6.08], [0.574, 0.648, 8.58], [2.864, 8.642, 12.258], [3.09, 0.508, 11.51], [4.421, 2.223, 14.684], [8.234, 5.179, 7.694], [8.12, 9.718, 11.929], [5.866, 0.78, 7.582], [6.684, 5.892, 22.124], [3.98, 0.859, 16.616], [4.936, 7.006, 21.833], [6.472, 6.918, 18.134], [6.683, 4.519, 23.596], [4.917, 4.18, 19.597], [1.437, 3.229, 23.224], [10.247, 0.431, 19.995], [3.186, 4.52, 23.595], [6.681, 8.196, 19.784], [8.436, 8.479, 23.22], [10.364, 8.444, 16.993], [1.438, 9.734, 21.637], [10.267, 8.215, 12.227], [8.138, 4.14, 19.538], [9.995, 3.27, 19.561], [3.184, 5.892, 22.122], [3.185, 9.769, 23.596], [10.186, 0.646, 22.12], [10.185, 4.522, 23.597], [3.186, 2.079, 23.651], [6.686, 7.329, 23.649], [1.709, 9.521, 19.62], [1.437, 4.483, 21.64], [7.853, 0.432, 16.456], [8.833, 8.525, 15.512], [3.207, 8.245, 19.714], [2.943, 4.329, 14.881], [1.074, 7.543, 18.512], [8.434, 4.484, 21.641], [8.436, 3.228, 23.224], [8.749, 7.462, 18.054], [10.186, 2.08, 23.648], [3.185, 7.328, 23.646], [4.936, 1.757, 21.834], [10.186, 7.332, 23.648], [6.305, 1.235, 11.935], [4.829, 8.087, 17.968], [4.914, 5.524, 18.027], [8.434, 9.733, 21.636], [6.692, 0.272, 20.077], [6.956, 9.824, 17.837], [9.334, 0.828, 14.824], [3.285, 0.229, 19.924], [8.435, 7.008, 21.832], [3.098, 5.594, 19.938], [6.713, 5.625, 19.961], [10.194, 1.622, 18.399], [1.406, 2.377, 18.099], [2.569, 6.941, 16.179], [10.068, 7.374, 13.978], [6.685, 0.643, 22.123], [0.045, 2.822, 12.728], [3.354, 3.053, 19.669], [10.185, 9.772, 23.59], [1.437, 8.479, 23.22], [4.935, 9.73, 21.639], [1.437, 1.76, 21.833], [8.231, 9.478, 19.506], [1.621, 3.947, 19.389], [4.936, 4.481, 21.638], [6.686, 2.079, 23.65], [6.686, 9.77, 23.595], [4.936, 8.476, 23.222], [1.873, 5.001, 17.644], [8.435, 1.76, 21.832], [3.185, 0.643, 22.124], [3.215, 6.745, 18.241], [1.435, 7.009, 21.831], [5.074, 9.562, 19.484], [10.184, 5.894, 22.124], [4.936, 3.228, 23.222], [3.138, 9.181, 15.527], [1.686, 0.909, 15.28], [4.874, 1.388, 15.665], [8.082, 2.694, 12.219], [8.481, 1.996, 17.422], [6.995, 2.332, 11.503], [1.664, 9.96, 17.514], [4.726, 4.82, 10.53], [9.052, 6.206, 17.459], [10.144, 8.393, 20.04], [10.357, 5.938, 19.916], [1.321, 4.821, 15.704], [6.895, 7.173, 16.17], [6.553, 3.066, 19.387], [0.117, 7.21, 19.549], [8.22, 5.191, 17.788], [2.306, 8.108, 15.576], [0.462, 3.262, 15.379], [7.85, 7.459, 15.291], [10.092, 6.26, 16.58], [0.326, 1.471, 14.075], [0.941, 8.385, 15.227]]}, "structure_after_r2SCAN": {"cell_angstrom": [10.5, 10.5, 29.0], "elements": "O O Si O O O O O O Si Si Si Si O O Si O Si O O O Si Si O O Si O O Si O O O O Si O Si Si O O Si O O O O O O O O Si O O O Si O O O O Si Si Si Si O Si Si O O O O O Si O O Hf O O Hf O Hf Hf O O O Hf Hf O O Hf O Hf O Hf O O O Hf O Hf O O O O O Hf O O O O O O O O O O O O O O O O Hf O O Hf Hf O O O Hf O O Hf Hf O O O Hf O O Hf Hf O Hf Hf Hf O O B O O B O O B O O Nb O O B O B O B O Nb O", "tags": "1100100101001000111011101110101010011110011010010110010101100001001110102121212121212111222222121111122122221112111121111112112222112222122121221111111111111111111111", "positions_angstrom": [[1.593, 5.628, 13.865], [4.379, 8.363, 9.987], [0.344, 5.976, 6.276], [9.718, 9.804, 5.465], [3.052, 2.64, 12.606], [4.152, 6.838, 7.963], [7.251, 0.693, 5.349], [9.504, 4.818, 11.192], [0.529, 8.757, 7.584], [6.754, 10.208, 11.438], [0.458, 9.596, 8.956], [3.5, 6.407, 6.536], [5.439, 5.399, 11.856], [6.832, 5.11, 6.826], [0.654, 3.058, 8.008], [5.507, 4.121, 6.695], [6.85, 10.278, 9.828], [9.238, 8.679, 11.198], [7.829, 5.498, 9.212], [6.113, 8.684, 7.969], [1.805, 2.384, 10.272], [5.34, 3.507, 9.769], [8.237, 5.75, 10.758], [4.323, 5.068, 6.08], [1.046, 0.191, 12.523], [2.05, 9.812, 11.558], [5.148, 4.221, 12.915], [5.189, 3.599, 8.203], [0.578, 2.095, 9.286], [5.562, 2.706, 5.823], [7.03, 5.508, 11.779], [8.28, 10.356, 7.553], [9.072, 6.318, 13.839], [6.818, 10.139, 8.236], [4.544, 0.043, 5.433], [3.099, 1.959, 11.117], [4.194, 3.165, 13.658], [5.601, 9.262, 12.053], [9.595, 9.341, 9.774], [5.759, 1.071, 5.986], [3.595, 9.379, 7.584], [4.736, 6.798, 12.2], [6.788, 3.04, 10.35], [9.48, 6.137, 7.206], [10.046, 9.984, 17.354], [8.721, 3.647, 7.557], [3.735, 7.748, 5.574], [1.59, 9.292, 10.08], [0.486, 8.895, 5.95], [9.771, 2.367, 10.196], [8.529, 7.304, 10.836], [1.92, 6.02, 6.754], [4.563, 8.34, 8.388], [6.73, 1.377, 15.71], [1.916, 9.595, 5.505], [4.363, 2.369, 10.274], [0.292, 7.362, 5.38], [4.414, 8.262, 11.6], [3.182, 0.046, 15.934], [8.717, 0.44, 6.081], [3.476, 9.358, 5.955], [0.119, 4.393, 5.798], [10.071, 3.192, 6.792], [9.566, 3.232, 11.562], [9.642, 1.796, 6.08], [0.574, 0.648, 8.58], [2.926, 8.592, 12.219], [3.238, 0.375, 11.241], [5.006, 1.894, 14.219], [8.234, 5.179, 7.694], [8.199, 9.662, 11.973], [5.866, 0.78, 7.582], [7.561, 5.654, 21.71], [4.518, 0.87, 16.339], [5.812, 6.768, 21.419], [7.263, 6.563, 17.752], [7.559, 4.281, 23.182], [5.697, 3.918, 19.202], [2.313, 2.991, 22.81], [11.296, 0.241, 19.582], [4.063, 4.282, 23.181], [7.468, 7.92, 19.36], [9.312, 8.241, 22.806], [10.997, 8.361, 16.638], [2.314, 9.496, 21.223], [10.554, 8.293, 12.074], [8.945, 3.722, 19.096], [10.902, 3.023, 19.285], [4.06, 5.654, 21.707], [4.061, 9.531, 23.182], [11.062, 0.408, 21.706], [11.062, 4.284, 23.183], [4.062, 1.841, 23.236], [7.562, 7.091, 23.235], [2.522, 9.365, 19.216], [2.313, 4.245, 21.226], [8.37, 0.634, 16.421], [9.6, 8.171, 15.104], [4.04, 8.064, 19.227], [3.544, 3.92, 14.922], [1.893, 7.45, 18.031], [9.31, 4.246, 21.227], [9.312, 2.99, 22.809], [9.501, 7.253, 17.675], [11.062, 1.842, 23.234], [4.061, 7.09, 23.232], [5.812, 1.519, 21.419], [11.062, 7.094, 23.234], [6.446, 1.216, 11.904], [5.69, 7.796, 17.532], [5.696, 5.229, 17.595], [9.31, 9.495, 21.222], [7.57, 0.015, 19.696], [7.5, 9.722, 17.471], [9.802, 0.837, 14.834], [4.141, 0.018, 19.494], [9.311, 6.77, 21.418], [3.958, 5.408, 19.542], [7.565, 5.309, 19.52], [11.101, 1.428, 18.022], [2.192, 2.355, 17.599], [3.41, 6.816, 15.765], [10.856, 7.154, 13.657], [7.561, 0.405, 21.709], [0.188, 2.872, 12.654], [4.103, 2.846, 19.303], [11.061, 9.534, 23.175], [2.313, 8.241, 22.806], [5.811, 9.492, 21.225], [2.313, 1.522, 21.419], [8.989, 9.182, 19.149], [2.408, 3.815, 19.04], [5.813, 4.243, 21.224], [7.562, 1.841, 23.235], [7.562, 9.532, 23.181], [5.812, 8.238, 22.808], [2.616, 4.943, 17.32], [9.311, 1.522, 21.418], [4.061, 0.405, 21.71], [4.04, 6.542, 17.814], [2.311, 6.771, 21.417], [5.888, 9.318, 19.019], [11.061, 5.656, 21.71], [5.813, 2.99, 22.808], [3.791, 9.146, 15.323], [2.227, 0.836, 14.903], [5.426, 1.397, 15.435], [8.181, 2.724, 12.214], [9.209, 2.042, 17.512], [7.114, 2.328, 11.481], [2.188, 10.027, 17.175], [4.902, 4.928, 10.405], [9.858, 5.99, 17.122], [10.948, 8.192, 19.585], [11.327, 5.765, 19.482], [1.927, 4.691, 15.49], [7.694, 6.793, 15.779], [7.273, 2.75, 19.086], [1.004, 7.042, 19.095], [9.096, 4.933, 17.44], [3.039, 8.005, 15.284], [0.91, 3.182, 15.196], [8.654, 7.064, 14.912], [10.886, 6.076, 16.23], [0.714, 1.543, 13.938], [1.667, 8.226, 14.941]]}, "run_times": ["melt and quench of 2 cells with the learned potential PET-MAD, 64 runs (166 atoms): 2,622 to 7,358 s each on 4 vCPUs (AMD EPYC, Intel Xeon).", "r²SCAN relaxation, 128 runs (166 atoms): 108 to 1,376 s each on 16 vCPUs (AMD EPYC, Intel Xeon).", "HSE06 single point, 4 runs (166 atoms): 600 to 848 s each on 16 vCPUs (AMD EPYC, Intel Xeon)."]}